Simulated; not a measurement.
{"formula": "Sc3In3ZrSe8", "space_group": "R-3m", "property": "doping limits", "method": {"name": "r²SCAN+rVV10 supercells of the charged native defects, at one k-point, corrected for their size, and set against HSE06's band edges", "program": "VASP 6.6.1, with our DFT code for the band edges and the permittivity, and pydefect 0.10.1 for the correction", "known_error": "Where two crystals' limits differed by 0.75 eV or more, the one with the lower value had reached the higher measured carrier density in 26 of 26 p-type pairs, mostly against three oxides, and 36 of 47 n-type ones, and in wide gaps the limits can be too hopeful by 0.7 eV or more."}, "notes": ["A limit is the Fermi level at which the first of these native defects costs nothing, and says nothing of whether a dopant dissolves or is shallow."], "caution": "The crystal's structure or ground state is in some doubt; see the notes after the results.", "values": {"host_band_gap_eV": 0.29, "p_type_limit_above_valence_band_eV": -0.3, "n_type_limit_below_conduction_band_eV": 0.42, "growth_for_these_limits": "the only one that competing phases leave"}, "structure": {"cell": {"a": 7.719, "c": 22.773}, "sites": [["Sc", "9d", 0.5, 0, 0.5], ["In", "9e", 0.5, 0, 0], ["Zr", "3b", 0, 0, 0.5], ["Se", "6c", 0, 0, 0.2335], ["Se", "18h", 0.1662, 0.8338, 0.568]], "relaxed_in": "r²SCAN+rVV10", "starting_structure": "a calculated one from the Alexandria database"}, "ground_state": {"method": "r²SCAN+rVV10", "program": "our DFT code", "energy_above_hull_meV_per_atom": 26, "magnetic_order": "none"}, "notes_on_the_results": {"notes": ["The limits are from vacancies of Sc, In, Zr and Se; interstitial Sc, In, Zr and Se; the antisites Se on Sc, Se on Zr, Se on In, Sc on Se, Sc on In, Zr on Se, Zr on Sc, Zr on In, In on Se, Sc on Zr, In on Sc and In on Zr. Net charges are in brackets, with any spin. With its electrons paired, each is taken at its usual charges, or, if it has none, at growing charges of both signs, up to one that is too great for it, and beyond 4 only as far as its ions' full charges lead. Unpaired electrons are tried where one of those states has a level for them. A listed state needn't be the defect's stable one anywhere in the gap, and at a high charge may include carriers that the host traps beside it. The supercell has 60 atoms, and its images lie 11.7 Å apart. There, at one mean-value k-point, away from Γ, VASP relaxed 142 defect structures with PBEsol, and then, with r²SCAN+rVV10, each defect's best at each charge that it held. A relaxation stops, often at its first step in the second functional, once it is predicted to gain under 4 meV more in the first or 8 meV in the second, and that gain is counted. One that runs out of steps may have up to 50 meV left. The size correction (after Kumagai and Oba) uses a static permittivity of 26 to 39 by axis, from our DFT code's perturbation theory with r²SCAN. That functional gives this crystal next to no gap, so the permittivity is a rough one, from a coarse k-mesh that avoids the points of high symmetry, and with the response to a field in HSE06.", "Aligned by the mean electrostatic potential, HSE06's valence-band top lies 0.07 eV below r²SCAN+rVV10's, and its conduction-band bottom 0.24 eV above r²SCAN+rVV10's, whose bands overlap by 0.02 eV with the supercell's settings. Since its bands meet or nearly do, r²SCAN+rVV10's edges needn't be the same states as HSE06's, so whatever rests on them is rough. The chemical potentials are bounded by the crystal's competing phases, calculated in our DFT code with r²SCAN+rVV10 at 0 K. Any lower form of its own formula is ignored. These energies put the crystal 26 meV per atom above its competing phases of other formulas, which is within the functional's error, so it is taken as level with them, which narrows the chemical potentials' range or fixes them.", "p-type limit: −0.30 eV, counted from the valence-band top into the gap, and so inside the band. Only with the Fermi level there would Zr on Sc (+) cost nothing. By HSE06's edges that is too near the edge to tell whether p-type doping is hindered. This is with chemical potentials, counted from the elements at 0 K, of −2.98 eV for Sc, 0.00 eV for In, −2.09 eV for Zr and −1.31 eV for Se, in equilibrium with elemental In, solid InSe from the Materials Project, solid Sc₂Se₃ from the Materials Project and solid ZrSe₂ from the Materials Project.", "In that growth, with the Fermi level at the valence-band top, the formation energies, in the order in which the donors would pin it, are 0.30 eV for Zr on Sc (+), 0.38 eV for interstitial In (+), 3.04 eV for interstitial Sc (3+), 4.27 eV for interstitial Zr (4+), 2.18 eV for Sc on In (2+), 3.28 eV for Zr on In (3+), 3.29 eV for In on Se (3+), 3.63 eV for interstitial Zr (3+, spin 1/2), 6.38 eV for Sc on Se (5+), 2.71 eV for the Se vacancy (2+), 2.80 eV for Zr on In (2+, spin 1/2), 2.83 eV for In on Se (2+, spin 1/2), 3.04 eV for interstitial Sc (2+, spin 1/2), 3.30 eV for interstitial Zr (2+, spin 1), 7.11 eV for Zr on Se (4+), 5.74 eV for Sc on Se (3+, spin 1), 1.99 eV for Sc on In (+, spin 1/2), 6.06 eV for Zr on Se (3+, spin 1/2), 4.93 eV for Sc on Se (2+, spin 1/2), 2.62 eV for In on Se (+, spin 1), 5.59 eV for Zr on Se (2+), 3.22 eV for interstitial Zr (+, spin 3/2), 4.63 eV for Sc on Se (+) and 5.05 eV for Se on Sc (+). Where a defect costs more at a greater charge, by these energies it never takes that charge with the Fermi level in the gap. Zr on Sc (+) has 6 Se at 2.70 Å, where Sc had 6 Se at 2.71 Å.", "n-type limit: 0.42 eV, counted from the conduction-band bottom into the gap. With the Fermi level there, the In vacancy (−) costs nothing. This is in the same growth.", "In that growth, with the Fermi level at the conduction-band bottom, the formation energies, in the order in which the acceptors would pin it, are −0.42 eV for the In vacancy (−), −0.30 eV for Sc on Zr (−), 0.27 eV for the Sc vacancy (3−), 0.30 eV for In on Sc (2−), 1.03 eV for the Zr vacancy (4−), 0.29 eV for In on Zr (−), 0.39 eV for In on Sc (−, spin 1/2), 0.85 eV for the Sc vacancy (2−, spin 1/2), 1.18 eV for interstitial Se (2−), 2.94 eV for Se on Zr (4−), 2.36 eV for In on Se (3−), 2.70 eV for Se on Sc (3−), 2.25 eV for In on Se (2−, spin 1/2), 2.73 eV for Se on Sc (2−, spin 1/2), 3.85 eV for Se on Zr (2−), 2.87 eV for In on Se (−), 5.83 eV for Sc on Se (2−, spin 1/2), 5.98 eV for Zr on Se (2−), 3.08 eV for Se on Sc (−), 4.46 eV for Se on Zr (−, spin 1/2), 4.88 eV for Sc on Se (−) and 5.86 eV for Zr on Se (−, spin 1/2). Where a defect costs more at a greater charge, by these energies it never takes that charge with the Fermi level in the gap. Around the In vacancy (−), its 6 nearest Se (at first 3.17 Å away) move by under 0.05 Å on average.", "Interstitial In (3+), interstitial In (2+), Se on Sc (3+), Se on Sc (2+), Se on Zr (2+), Se on Zr (+), Se on In (3+), Se on In (+), Se on In (2+), Zr on Se (6+), Zr on Se (5+) and interstitial Se (−) are left out, since each doesn't hold that charge here, and takes electrons from the valence band or from distant atoms. The Se vacancy (2−), the Se vacancy (−), Se on Sc (5−), Se on Sc (4−), Se on Zr (6−), Se on Zr (5−), Sc on Se (3−), Zr on Se (4−), Zr on Se (3−), In on Zr (3−) and In on Zr (2−) are left out, since each doesn't hold that charge here, and gives electrons to the conduction band or to distant atoms. Whether a defect holds a charge was tested only in PBEsol or r²SCAN, so a state that is left out might be held with the Fermi level between r²SCAN's band edge and HSE06's. The p-type limit lies beyond r²SCAN's own band edge, so such a state could pin the Fermi level sooner. A hole or an electron in a wide orbital that is made of a band's own states is taken to move with that band's edge from r²SCAN to HSE06. The formation energies above include that change, which is 0.24 eV for interstitial Sc (2+, spin 1/2), 0.07 eV for Sc on Se (3+, spin 1), 0.07 eV for the Sc vacancy (2−, spin 1/2), 0.07 eV for Se on Sc (2−, spin 1/2), 0.49 eV for Sc on Se (−), 0.49 eV for Sc on Se (2−, spin 1/2), 0.49 eV for Zr on Se (2−), 0.49 eV for Zr on Se (−, spin 1/2) and 0.49 eV for In on Se (−).", "The remaining notes are on the crystal's structure and ground state.", "The ground state's bands, in r²SCAN+rVV10, touch or overlap only slightly, and that functional can close a real gap."]}, "run_times": {"this_property": ["Our DFT code, r²SCAN single point, 2 runs (15 atoms): 10 s (25 k-points) and 17 s (100 k-points) on 4 vCPUs (AMD EPYC).", "Our DFT code, r²SCAN single point (15 atoms, 245 k-points): 9 s on 16 vCPUs (AMD EPYC).", "Our DFT code, r²SCAN single point with band energies, 2 runs (15 atoms, 4×4×4 k-mesh): 11 s (bands at 51 k-points) and 30 s (bands at 249 k-points) on 16 vCPUs (AMD EPYC).", "Our DFT code, r²SCAN single point with band energies, 2 runs (15 atoms, 4×4×4 k-mesh): 16 s (bands at 7 k-points) and 23 s (bands at 17 k-points) on 4 vCPUs (AMD EPYC).", "Our DFT code, HSE06 single point with band energies, 2 runs (15 atoms, 50 k-points): 2.0 min (bands at 1 k-point) and 4.1 min (bands at 3 k-points) on 16 vCPUs.", "Our DFT code, r²SCAN single point with band energies (15 atoms, 4×4×4 k-mesh, bands at 4 k-points): 20 s on 4 vCPUs (Intel Xeon).", "Our DFT code, r²SCAN DFPT permittivity and Born charges with their ground state (15 atoms, 25 k-points): 6.4 min on 16 vCPUs (Intel Xeon).", "Our DFT code, HSE06 DFPT permittivity and Born charges with their ground state (15 atoms, 25 k-points): 63 min on 32 vCPUs (Intel Xeon).", "Our DFT code, r²SCAN DFPT Γ-point phonons with their ground state (15 atoms, 25 k-points): 32 min on 16 vCPUs (Intel Xeon).", "pydefect, finite-size charge corrections, 196 runs: 1 to 4 s each on 4 vCPUs, summing to 7.8 min.", "Its runs, timed or not, include those on the perfect crystal, and any on an element, but not those behind its hull of competing phases."]}}